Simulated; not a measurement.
{"fragment": "SiI3", "formula": "SiI3", "face": "PtSi(011)", "about": "Part of a network of reactions for the thermal atomic layer deposition of PtSi on itself. The slab was cut from the crystal at rev-vdW-DF2's lattice (a = 5.657, b = 3.626, c = 5.967 Å), and is 8.2 Å thick, with its lowest 50% of atoms held and Si outermost. In rev-vdW-DF2 it had the lowest surface energy of 37 endings of 9 low-index faces that aren't polar, each in its smallest cell, at chemical potentials midway between those of the film's equilibria with its two neighbouring solids. In rev-vdW-DF2's tests of this slab with Cl, CO and an adatom, a finer k-mesh than the energies' moved an energy of adsorption by up to 0.02 eV (1.4%), and more held layers by 0.11 eV (9.7%), where the percentages are of those energies' mean size.", "method": "Plane-wave PAW DFT. rev-vdW-DF2 made the structures and vibrations, from starts that learned potentials proposed, and r²SCAN+rVV10, optB88-vdW and RPBE are single points on those structures. optB88-vdW is close kin to rev-vdW-DF2, so their agreement shows little, and RPBE has no dispersion, so it binds large fragments too weakly. A star marks what is adsorbed. Each fragment is alone in its cell on a clean face, where a film that grows is crowded and rough. Energies are electronic, with no zero-point energy unless they say so. The slab is Pt48Si48, with its lowest 48 atoms held, in a cell of 1.58 nm² by 25 Å, with a dipole correction. Its k-mesh is 2×2 shifted for structures and 2×2 shifted for energies, which are extrapolated from a Gaussian smearing of 0.2 eV. Each energy had a search for lower electronic states. rev-vdW-DF2's also tested for a magnet, and the other methods have spin only where it found one. Free molecules and solids were relaxed in rev-vdW-DF2 too, in cells and meshes of their own, and each method has one cutoff for them and the slab. Atoms count as bonded within 1.22 times the sum of their covalent radii plus 0.1 Å, and hollows of different stacking aren't told apart. Wavenumbers are with the slab held still, so by the reduced mass the stretch of a bond to one of its atoms is too low, by up to about half where that atom is much the lighter.", "search": "The learned potential PET-MAD relaxed 112 starts, which were made by docking it at random sites. It then tried 64 changes to the lowest. Another learned potential relaxed 144 more starts. DFT relaxed 6 of the proposed structures.", "known_errors": ["Against 9 binding energies of H, O and small molecules on Ru, Rh and Ir, derived from measurements, the mean absolute error was 0.33 eV (29% of the mean size) in rev-vdW-DF2, 0.49 (43%) in r²SCAN+rVV10, 0.33 (29%) in optB88-vdW and 0.29 (25%) in RPBE. In rev-vdW-DF2, all of them were too strong. RPBE's error is mostly that of NH₃ and two alkanes, which it binds too weakly or not at all. In rev-vdW-DF2, 7 differences between them of over 0.2 eV (0.61 on average) were 25% off, and 100% had the right sign. So rev-vdW-DF2 missed our pass mark (0.2 eV and 25%, with differences under 50% off and 85% right in sign). Trends between faces are barely tested. No measured case had a halogen, a precursor or a large ligand, or was on Mo or a compound.", "A random 75 early fragments were searched again, about three times as hard and from another seed. In rev-vdW-DF2 that found a state over 0.1 eV lower (3% of a mean formation energy) in 6 of them, by at most 0.8 eV. The larger ones among them had had about 50 to 65 starts on PET-MAD, where later ones have 112."], "first_starts_that_became_something_else_on_PET-MAD": {"SiI2* + I*": 22, "SiI* + 2 I*": 18, "3 I* + Si*": 8}, "formation_energy_eV": {"reaction": "3 HI(g) + SiH4(g) → SiI3* + 3.5 H2(g)", "rev-vdW-DF2": -3.49, "r²SCAN+rVV10": -3.73, "optB88-vdW": -3.62, "RPBE": -2.35, "range": "1.38 eV, 42% of their mean size (0.24 eV without RPBE)", "signs": "agree"}, "in_rev-vdW-DF2": {"bonded": "Si to 1 Si", "bonds_to_the_slab_Å": {"Si2–Si(s)": [2.36]}, "own_bonds_Å": {"I1–Si2": 2.47, "Si2–I3": 2.49, "Si2–I4": 2.49}, "bader_charge_e": -0.13, "bader_charges_e": {"I1": -0.42, "Si2": 1.1, "I3": -0.4, "I4": -0.4}, "work_function_eV": {"clean": 5.07, "with_it": 4.98}, "largest_move_of_a_slab_atom_Å": 0.1, "wavenumbers_cm-1": "7 11 16 43 47 51 73 76 127 348 351 370", "poses_and_their_eV_above_it_on_the_structures_mesh": [["Si to 1 Si", 0.0], ["I to 1 Si; Si to 1 Si", 0.0], ["Si to 1 Si; I to 1 Si", 0.01]], "structure_Å": "I1 0.00 0.00 2.83; Si2 2.14 -1.08 2.23; I3 4.00 0.22 3.23; I4 2.18 -3.38 3.19; Si(s) 2.47 -1.26 -0.10"}, "doubts": ["Some of these results are doubtful; see the notes after them."], "notes_on_the_results": {"doubts": ["It has a pose 0.46 eV lower in rev-vdW-DF2 that counts as broken, though its Si–I distance is only 3.31 Å, so its energy depends on where a bond is taken to end.", "In DFT 2 of its 6 starts didn't stay whole, and the lowest of those became SiI2* + I*, so this minimum may be a high and short-lived one, whose energy is no guide to how strongly the face binds it."]}, "run_times": ["a search for a fragment's poses with the learned potential PET-MAD (100 atoms): 557 s on 16 vCPUs (AMD EPYC).", "relaxations with a learned potential, and not DFT (100 atoms): 15 s on one shared H100.", "rev-vdW-DF2 relaxation of a slab, 7 runs (96 to 100 atoms): 43 to 190 s each on 16 vCPUs (AMD EPYC, Intel Xeon).", "rev-vdW-DF2 single point on a slab, with a search for lower electronic states, 4 runs (96 to 100 atoms): 25 to 295 s each on 16 vCPUs (AMD EPYC).", "r²SCAN+rVV10 single point on a slab, with a search for lower electronic states, 2 runs (96 to 100 atoms): 137 to 232 s each on 16 vCPUs (AMD EPYC, Intel Xeon).", "optB88-vdW single point on a slab, with a search for lower electronic states, 2 runs (96 to 100 atoms): 42 to 59 s each on 16 vCPUs (AMD EPYC).", "RPBE single point on a slab, with a search for lower electronic states, 2 runs (96 to 100 atoms): 25 to 51 s each on 16 vCPUs (AMD EPYC).", "rev-vdW-DF2 force constants of an adsorbate by finite differences in the DFT code (100 atoms): 799 s on 16 vCPUs (Intel Xeon)."]}